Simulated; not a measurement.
{"formula": "Ca3Rh8In", "space_group": "R3m", "property": "orbital make-up of the electronic states", "method": {"name": "r²SCAN, with Löwdin's projections of the states", "program": "our DFT code", "known_error": "In our tests on 61 crystals, our DFT code and VASP agreed within 0.05 eV on a centre and 1 point on a share nine times in ten, but another choice of orbitals often changes a share by 10 to 60% of itself, and typically moves a centre by 0.1 eV, or by 0.3 for an early metal's d and 0.7 for a metal's p."}, "notes": ["Our DFT code projects the states on free atoms' orbitals, made orthogonal by Löwdin's method, and our own script averages over energy, so counts and shares are approximate.", "A shell's centre is the mean energy of the middle 80% of its filled states, over all its element's atoms, and its marks are the means around their 10% and 90% points. Its count includes its share of the bonds, so a formally empty shell has one too.", "Energies are from the Fermi level, and states are counted down to −12 eV, or −17 for In 5s and In 5p. A shell may have gaps between its marks, so its centre is a mean and needn't be a level. Weight in a distant band can pull a mark far out, and the centre too.", "Densities of states are of both spins, and are converged to about 5%, except beside narrow peaks and in dips. Those at the Fermi level are averaged over about 0.1 eV, so beside a steep edge they take in its tail.", "The rest of the states lies in shells that aren't named, such as most elements' outer s, or in no orbital, as between the atoms. Most metals' empty p shells aren't projected on, so their neighbours' counts and shares take in part of that weight.", "The empty d shell of Ca is projected on for the shares, and not for the counts.", "The d shell of Ca is wide enough to take in part of the neighbours' states, so its weight at the Fermi level can be too high.", "These states are calculated without spin–orbit coupling, which would split In 5p."], "values": {"filled_shells": {"Rh 4d": {"electrons_per_atom": 8.4, "centre_eV": -2.28, "lower_mark_eV": -4.2, "upper_mark_eV": -0.5}, "In 5s": {"electrons_per_atom": 1.2, "centre_eV": -6.35, "lower_mark_eV": -7.2, "upper_mark_eV": -2.9}, "In 5p": {"electrons_per_atom": 2.1, "centre_eV": -3.18, "lower_mark_eV": -4.6, "upper_mark_eV": -1.3}}, "states_at_the_fermi_level_per_eV_per_atom": 0.89, "mean_states_per_eV_per_atom_in_ranges_from_the_fermi_level": {"−1.5 to 0 eV": 1.43, "−0.3 to 0 eV": 1.12, "0 to 0.3 eV": 0.65, "0 to 1.5 eV": 0.55}, "shares_at_the_fermi_level_percent": {"Rh 4d": 90, "Ca 3d": 3, "In 5p": 1, "In 5s": 1, "the rest": 6}, "states_at_the_fermi_level_per_eV_per_atom_of_its_element": {"Ca 3d": 0.11, "Rh 4d": 1.2, "In 5s": 0.074, "In 5p": 0.077}}, "structure": {"cell": {"a": 5.27, "c": 25.792}, "sites": [["Ca", "3a", 0, 0, 0], ["Ca", "3a", 0, 0, 0.1257], ["Ca", "3a", 0, 0, 0.5014], ["Rh", "3a", 0, 0, 0.3129], ["Rh", "3a", 0, 0, 0.8128], ["Rh", "9b", 0.1658, 0.8342, 0.8979], ["Rh", "9b", 0.1676, 0.8324, 0.3949], ["In", "3a", 0, 0, 0.6259]], "relaxed_in": "r²SCAN", "starting_structure": "a calculated one from the Alexandria database"}, "ground_state": {"method": "r²SCAN", "program": "our DFT code", "energy_above_hull_meV_per_atom": 45, "magnetic_order": "none"}, "notes_on_the_results": {"notes": ["Within 1.5 eV of the Fermi level the density of states, per eV and atom and averaged over about 0.1 eV, is highest (2.39) at −0.60 eV. It stays above half of that from −2.83 to −0.38 eV, which reaches beyond those 1.5 eV. Within 1.5 eV of the Fermi level it is lowest (0.35) at +1.00 eV."]}, "run_times": {"this_property": ["Our DFT code, r²SCAN single point with density of states, 2 runs (12 atoms, 8×8×8 k-mesh, 15×15×15 k-mesh for the density of states): 72 to 82 s each on 16 vCPUs (AMD EPYC).", "Of these, the runs added for the analysis of the shells (methods run: r²SCAN) used 22 vCPU-minutes.", "Of these, the runs added for the analysis of the Fermi level (methods run: r²SCAN) used 19 vCPU-minutes.", "A calculation may also rest on runs that weren't added for it."]}}